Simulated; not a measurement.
{"material": "amorphous Zr₅₃Sr₄₇ oxynitride with 17% N", "family": "amorphous high-κ oxides", "design": {"base": "Zr", "second": "Sr", "second_percent": 47, "third": null, "third_percent": 0, "fourth": null, "fourth_percent": 0, "nitrogen": 17}, "nominal_atomic_percent": {"N": 9.95, "O": 48.56, "Sr": 19.5, "Zr": 21.99}, "method": "One cell of this glass, which learned potentials quenched from the melt and DFT then relaxed. One cell's values scatter about the glass's. Springs kept the hot anions from pairing. So fast a quench leaves more disorder than a real glass has, and the composition may really crystallise or unmix. VASP then calculated the cells in r²SCAN+rVV10 at one k-point, without spin. A learned potential proposes how the ions follow a strain or a field, and directions in which it slides are pinned. That can leave one cell's modulus a fifth too high. The moduli are Voigt's averages, an upper bound. Neighbours are counted within 1.32 times the cation's usual distance to its three nearest anions, and their means are over the cations. The mean bond length averages each kind of bond's median. The formation energy is from the elements' crystals and molecules, with no correction. The electrons' responses are plain r²SCAN's. The spectrum is of independent electrons on a finer mesh, with the empty bands raised by HSE06's shift. Tauc's line is fitted where α is 30,000 to 200,000 per cm, and no gap is given where it ends well below the cells' lowest transitions. The index is at 633 nm, from ε∞ in a finite field, with that spectrum's dispersion.", "check_against_measurements": {"summary": "Against measurements on dense films and bulk glasses of oxides and oxynitrides, this method's mean error, and its root-mean-square error in a change, were: density 1% low and 5% (45 cases); Young's modulus 18% low and 21% (29 cases); index 1% high and 3% (34 cases); dielectric constant κ 3% low and 37% (76 cases); Tauc gap 13% low and 23% (31 cases, and 1 with no value). Over amorphous materials of all sorts, they were 1% high and 2% for 50 bond lengths, and 1% high and 13% for 53 coordination numbers. No formation energy or thermal conductivity was compared.", "properties": {"density": {"bar": "met", "least_change_taken_as_resolved": "12%"}, "Young's modulus": {"bar": "missed, with an error in a change of 21% (23% among films), against a bar of 11% and 64% for predicting no change", "least_change_taken_as_resolved": "26%"}, "refractive index": {"bar": "missed, with an error in a change of 4.1% among films, against a bar of 3.5% and 19% for predicting no change", "least_change_taken_as_resolved": "7%"}, "dielectric constant κ": {"bar": "missed, with an error in a change of 37% (45% among films), against a bar of 15% and 90% for predicting no change", "least_change_taken_as_resolved": "57%"}, "Tauc gap": {"bar": "missed, with an error in a change of 23%, against a bar of 9% and 39% for predicting no change", "least_change_taken_as_resolved": "26%"}, "mean bond length": {"bar": "missed, with an error in a change of 2.7% among films, against a bar of 2% and 22% for predicting no change", "least_change_taken_as_resolved": "4%"}, "mean coordination number": {"bar": "missed, with an error in a change of 13% (15% among films), against a bar of 10% and 69% for predicting no change", "least_change_taken_as_resolved": "17%"}}}, "known_limit": "In the comparison with measurements, five of nine films with much La or Zr had a calculated κ of 1.6 to 1.8 times the measured one, though two of LaLuO₃ had a third too little. So a rise in κ that comes from adding either may not be real.", "atoms_in_the_cell": {"N": 10, "O": 49, "Sr": 20, "Zr": 22}, "density_g_per_cm3": 4.914, "youngs_modulus_gpa": 91.29, "mean_coordination": 5.905, "mean_bond_length_angstrom": 2.339, "formation_energy_ev_per_atom": -3.093, "bulk_modulus_gpa": 77.106, "shear_modulus_gpa": 35.039, "failures": [], "structure_from_the_learned_potential": {"cubic_cell_side_angstrom": 11.686, "positions_angstrom": {"N": [[2.668, 8.561, 10.301], [2.842, 9.249, 4.367], [4.832, 0.03, 0.551], [2.37, 0.411, 3.136], [8.917, 7.897, 10.8], [1.681, 4.403, 7.593], [4.1, 6.525, 9.017], [2.381, 5.879, 5.087], [11.61, 4.269, 3.378], [0.124, 9.246, 6.456]], "O": [[9.868, 10.675, 11.591], [5.175, 1.05, 3.548], [4.993, 2.876, 1.086], [5.489, 7.793, 3.828], [1.037, 6.08, 10.243], [1.705, 2.105, 9.207], [11.508, 11.24, 2.875], [4.834, 4.816, 6.551], [8.379, 5.807, 6.754], [7.903, 1.634, 0.051], [0.031, 3.47, 11.005], [8.049, 11.354, 3.681], [10.514, 11.213, 8.572], [6.452, 3.227, 4.819], [10.507, 1.474, 4.421], [0.853, 0.551, 6.908], [7.542, 1.044, 6.381], [11.401, 2.091, 1.583], [9.753, 2.629, 8.889], [1.87, 5.534, 1.37], [7.767, 5.222, 3.127], [5.061, 10.039, 9.467], [2.417, 2.942, 1.961], [5.412, 10.45, 5.366], [1.557, 2.704, 5.108], [10.131, 5.653, 9.193], [5.624, 1.615, 9.62], [9.015, 8.443, 2.7], [4.332, 6.568, 0.588], [7.736, 11.016, 9.751], [11.273, 8.214, 0.602], [10.573, 3.83, 6.408], [7.937, 2.314, 2.892], [2.262, 9.4, 1.186], [5.559, 8.284, 7.182], [6.983, 9.288, 0.894], [11.378, 6.556, 5.332], [0.401, 8.576, 3.579], [1.167, 11.085, 10.229], [2.982, 7.863, 6.767], [4.839, 4.893, 2.811], [7.43, 4.341, 8.944], [3.762, 1.866, 6.888], [2.775, 10.379, 7.818], [10.529, 5.435, 0.684], [7.031, 4.656, 0.552], [11.368, 8.724, 9.539], [8.543, 8.923, 7.96], [3.134, 4.289, 10.836]], "Sr": [[3.136, 7.096, 2.814], [6.071, 2.783, 7.38], [7.088, 6.938, 8.635], [6.738, 6.856, 1.632], [10.081, 1.262, 6.866], [3.265, 11.608, 5.447], [9.365, 3.724, 4.311], [3.92, 3.502, 4.649], [5.601, 3.935, 10.439], [6.19, 10.173, 2.958], [3.429, 0.333, 9.626], [9.021, 3.756, 11.068], [4.611, 9.335, 0.079], [11.18, 1.127, 10.434], [6.594, 5.8, 5.146], [10.106, 10.017, 4.376], [6.707, 10.523, 7.541], [9.411, 0.707, 1.875], [10.328, 7.399, 7.325], [10.722, 6.78, 2.818]], "Zr": [[1.302, 8.014, 5.347], [9.3, 4.359, 7.957], [0.685, 10.447, 7.94], [3.851, 8.719, 8.542], [1.393, 4.072, 9.728], [3.582, 4.406, 1.246], [1.011, 9.362, 11.148], [0.342, 4.091, 1.4], [0.649, 4.741, 5.3], [9.368, 9.823, 9.535], [3.946, 1.185, 1.932], [3.239, 5.772, 7.13], [10.72, 6.838, 10.848], [0.53, 1.625, 3.42], [6.572, 0.482, 10.932], [7.021, 1.244, 4.46], [1.577, 10.187, 2.876], [2.994, 6.581, 10.684], [6.66, 3.755, 2.289], [9.03, 9.075, 0.794], [1.878, 2.315, 7.159], [4.575, 8.66, 5.387]]}}, "structure_relaxed_by_dft": {"cubic_cell_side_angstrom": 11.654, "positions_angstrom": {"N": [[2.587, 8.559, 10.226], [2.794, 9.251, 4.281], [4.675, 0.068, 0.483], [2.188, 0.418, 3.083], [8.782, 7.887, 10.948], [1.685, 4.413, 7.58], [4.102, 6.593, 8.937], [2.328, 5.875, 5.075], [11.511, 4.174, 3.399], [0.186, 9.171, 6.523]], "O": [[10.39, 10.536, 11.34], [4.91, 1.263, 3.606], [4.936, 2.86, 1.178], [5.454, 7.794, 3.949], [1.035, 6.034, 10.291], [1.727, 2.085, 9.168], [11.317, 11.201, 2.763], [4.84, 4.897, 6.508], [8.31, 5.751, 6.761], [7.756, 1.652, 0.007], [0.083, 3.454, 10.994], [8.083, 11.291, 3.896], [10.573, 11.137, 8.446], [6.414, 3.209, 4.801], [10.497, 1.352, 4.524], [0.872, 0.567, 6.777], [7.496, 1.119, 6.397], [11.158, 2.13, 1.565], [9.783, 2.618, 8.932], [1.88, 5.529, 1.41], [7.773, 5.145, 3.095], [5.135, 9.888, 9.621], [2.32, 2.922, 1.8], [5.5, 10.635, 5.194], [1.551, 2.697, 5.073], [10.02, 5.649, 9.233], [5.749, 1.265, 9.474], [8.64, 8.306, 2.509], [4.354, 6.668, 0.575], [7.907, 10.969, 9.684], [11.205, 8.139, 0.684], [10.512, 3.806, 6.425], [7.761, 2.137, 2.935], [2.078, 9.491, 1.082], [5.559, 8.448, 7.143], [7.558, 10.408, 0.825], [11.301, 6.519, 5.295], [0.223, 8.631, 3.64], [1.221, 11.015, 9.977], [3.005, 7.911, 6.704], [4.78, 4.904, 2.816], [7.386, 4.249, 8.961], [3.767, 1.938, 6.832], [2.964, 10.453, 7.683], [10.458, 5.399, 0.74], [7.036, 4.47, 0.593], [11.263, 8.465, 9.568], [8.532, 8.849, 7.889], [3.24, 4.288, 10.761]], "Sr": [[3.262, 7.019, 2.885], [6.021, 2.829, 7.355], [6.947, 6.889, 8.569], [7.016, 6.655, 1.308], [10.004, 1.285, 6.942], [3.236, 0.059, 5.293], [9.241, 3.551, 4.353], [3.892, 3.528, 4.652], [5.737, 3.431, 10.541], [6.692, 9.749, 2.987], [3.514, 0.35, 9.628], [9.069, 3.635, 11.127], [4.357, 9.347, 0.197], [11.246, 1.102, 10.402], [6.583, 5.828, 5.077], [10.214, 10.307, 4.649], [6.646, 10.657, 7.648], [9.203, 0.627, 1.842], [10.312, 7.317, 7.309], [10.527, 6.751, 2.904]], "Zr": [[1.286, 7.989, 5.303], [9.219, 4.33, 7.997], [0.846, 10.52, 7.847], [3.872, 8.735, 8.532], [1.443, 4.062, 9.716], [3.565, 4.413, 1.195], [0.847, 9.383, 11.054], [0.328, 4.085, 1.411], [0.588, 4.699, 5.288], [9.43, 9.76, 9.401], [3.796, 1.186, 1.907], [3.221, 5.821, 7.064], [10.671, 6.769, 10.847], [0.421, 1.641, 3.368], [6.643, 0.189, 11.032], [6.802, 1.083, 4.519], [1.425, 10.152, 2.821], [3.015, 6.604, 10.62], [6.558, 3.655, 2.398], [9.262, 9.159, 0.761], [1.885, 2.342, 7.124], [4.565, 8.844, 5.378]]}}, "run_times": ["melt and quench on the learned potential PET-MAD-S 1.6 (with VASP's single points, to correct its pressure), 6 runs (99 to 101 atoms): 7,307 to 9,770 s each on 4 vCPUs (AMD EPYC).", "r²SCAN+rVV10 relaxation in VASP, 6 runs (99 to 101 atoms): 874 to 2,184 s each on 16 vCPUs (AMD EPYC, Intel Xeon).", "r²SCAN response to a field in VASP, 4 runs (99 to 101 atoms): 1,219 to 2,799 s each on 16 vCPUs (AMD EPYC, Intel Xeon).", "r²SCAN+rVV10 force constants in VASP, 4 runs (99 to 101 atoms): 681 to 936 s each on 16 vCPUs (AMD EPYC, Intel Xeon).", "r²SCAN+rVV10 elastic constants in VASP, 6 runs (99 to 101 atoms): 922 to 2,105 s each on 16 vCPUs (AMD EPYC, Intel Xeon).", "HSE06 levels in VASP, 4 runs (99 to 101 atoms): 349 to 664 s each on 16 vCPUs (AMD EPYC, Intel Xeon).", "r²SCAN optical spectrum in VASP, 4 runs (99 to 101 atoms): 1,043 to 1,577 s each on 16 vCPUs (AMD EPYC, Intel Xeon)."]}